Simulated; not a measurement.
{"formula": "MoO3", "space_group": "P2_1/m", "property": "point defect", "of": {"defect": "Cl on O's site", "site": ["O", "2e", 0.2275, 0.25, 0.4517]}, "method": {"name": "r²SCAN+rVV10 supercell at one k-point, searched from several starting structures in PBEsol, corrected for its size, and set against HSE06's band edges, with the energies of the states that are stable or nearly so from a larger supercell of 144 atoms", "program": "VASP 6.6.1, with our DFT code for the band edges and the permittivity, and pydefect 0.10.1 for the correction", "known_error": "Twenty donors' levels were 0.15 eV from measured ones on average, but the seven deeper than 0.1 eV were 0.4 off and the worst 1.4; formation energies were 0.5 eV off for Schottky and Frenkel pairs, nearly all in halides, and a like calculation of neutral oxygen vacancies was 0.8 eV off; those tests had no larger supercell."}, "notes": ["Only the nearest neighbours are listed, so longer bonds may be left out. An element's sites are numbered in the order in which the structure lists them. In such a compound of Mo, HSE06's gap may be too wide as well as too narrow, and the levels' depths err with it. The edges' error also passes into the formation energies of charged states, and of those with a shallow or localised carrier.", "The remaining notes are on the crystal's structure and ground state.", "The gap in r²SCAN+rVV10 is typically 20 to 30% too narrow, by our tests."], "caution": "Some of these results are doubtful; see the notes after them.", "structure": {"cell": {"a": 3.906, "b": 3.677, "c": 7.076, "beta": 103.56}, "sites": [["Mo", "2e", 0.1672, 0.25, 0.2102], ["O", "2e", 0.2275, 0.25, 0.4517], ["O", "2e", 0.5961, 0.25, 0.1778], ["O", "2e", 0.9438, 0.25, 0.8674]], "relaxed_in": "r²SCAN+rVV10", "starting_structure": "a calculated one from the Materials Project"}, "values": {"host_band_gap_eV": 3.29, "stable_charges": [1, 0], "further_charges_may_be_stable": true, "transition_levels": [{"charges": "+1/0", "above_valence_band_eV": 2.15, "below_conduction_band_eV": 1.13, "kind": "electron localised at the defect"}], "formation_energy_with_fermi_level_at_valence_band_top_eV": {"+1": -0.32, "0": 1.83}, "formation_energy_with_fermi_level_in_mid_gap_eV": 1.32, "growth_for_these_energies": {"chemical_potentials_from_elements_at_0_K_eV": {"Cl": -1.2, "O": -0.81}, "in_equilibrium_with": ["Cl₂ gas at 1000 K and 1 bar", "solid Mo₉O₂₆ from the Materials Project"]}, "unpaired_electrons": {"+1": 0, "0": 1}, "capture_of_a_carrier": {"charge_before": 0, "captures": "hole", "zero_phonon_line_eV": 2.15, "relaxation_energy_eV": 0.6, "mean_phonon_energy_meV": 82, "huang_rhys_factor": 7.3, "classical_barrier_to_nonradiative_capture_eV": 1.0, "emission_peak_if_radiative_eV": 1.55, "emission_width_at_300_K_eV": 0.55}}, "ground_state": {"method": "r²SCAN+rVV10", "program": "our DFT code", "energy_above_hull_meV_per_atom": 24, "magnetic_order": "none"}, "notes_on_the_results": {"notes": ["Charges from +1 to −1 were calculated, in a supercell of 72 atoms whose images lie 9.6 Å apart. There, at one mean-value k-point, away from Γ, VASP relaxed 34 defect structures with PBEsol, and then, with r²SCAN+rVV10, the best at each charge that the defect held. A relaxation stops, often at its first step in the second functional, once it is predicted to gain under 4 meV more in the first or 8 meV in the second, and that gain is counted. One that runs out of steps may have up to 50 meV left. The size correction (after Kumagai and Oba) uses a static permittivity of 6 to 29 by axis. Each of three sites of O had its own search through the charges. The numbers here are for the site O1, on which the defect costs least in r²SCAN+rVV10, to within 0.05 eV, at a charge of 0.", "Aligned by the mean electrostatic potential, HSE06's valence-band top lies 0.65 eV below r²SCAN+rVV10's, and its conduction-band bottom 0.30 eV above r²SCAN+rVV10's, whose gap is 2.33 eV with the supercell's settings. Unless it is said below, a deep level stays put while those edges move, so its depth changes by that edge's shift.", "With r²SCAN+rVV10, VASP also relaxed the states that are stable or nearly so in a larger supercell, of 144 atoms whose images lie 12.2 Å apart, and corrected them likewise. That changed their energies by +0.02 eV at +1, −0.03 eV at 0 and −0.06 eV at 0 with the electron trapped. The results include those changes, while the structures, the relaxation that follows a capture and any other state's energy are the first cell's. Counting from the valence-band top, the first cell alone gave (+1/0) at 2.23 eV.", "At the level (+1/0) the electron is localised on a single Mo (one with 1 Cl and 5 O neighbours). Its energy is taken from the orbital that it fills, in the distorted cell with that orbital empty, since r²SCAN would spread it out, and moves with the conduction-band bottom from r²SCAN to HSE06. It isn't known whether the defect can turn negative, since no starting structure put a second electron into the first one's distortion.", "At a charge of +1, it has 1 Mo at 2.19 Å, where O had 1 Mo at 1.67 Å, and lies 0.3 Å off the site. At a charge of 0 the defect has the localised electron. 65% of its orbital is on one Mo, with 11% on one Cl nearby. The Mo's 5 bonds to O, of 1.70 to 2.15 Å, change by between −0.01 and +0.08 Å, and its bond to Cl, of 2.19 Å, lengthens by 0.02 Å.", "By these energies the crystal can't form from O₂ at 1000 K and 1 bar (−1.10 eV for O), so the growth that needs the least of that gas is taken, whether or not it is the best.", "At a charge of 0 the defect can capture a hole from the valence-band top, which frees 2.15 eV. The atoms then move, by 1.4 amu^½ Å in mass-weighted distance, and give 0.60 eV to phonons, so the emission peaks at 1.55 eV. Of that relaxation, 0.26 eV is the correction for the cell's size, mostly for the ions' polarisation beyond it. The motion and its forces are only those within the cell. By the forces that set off that motion, the phonons' mean energy is 82 meV, and so the Huang–Rhys factor is 7.3. That makes the band 0.52 eV wide at half its height in the cold, and 0.55 eV at 300 K. The two states' parabolas cross 1.00 eV up, which is the classical barrier to capture without light. Any error in HSE06's gap passes into these energies. Stiff modes rule the phonons' mean energy, so the Huang–Rhys factor is a lower bound. The hole is taken from its band's edge, though by this method it first traps itself in this crystal, by 0.22 eV, which would lower the zero-phonon line by as much. In our tests in GaN, this method's emission peaks were 0.15 to 0.9 eV too low.", "At a charge of −1 the extra electrons spread widely from each of the search's usual starting structures that settled in PBEsol, whose conduction band lies too low. So three distorted starting structures were relaxed again at a k-point where that band lies 0.10 eV higher. None gave a settled structure with those electrons localised in the gap. A DX centre isn't ruled out.", "The levels on the other sites are only for information, and are from r²SCAN+rVV10's energies in the first supercell, counted from HSE06's valence-band top. On O2 it costs 0.79 eV more in mid-gap, and has (+1/0) at 2.10 eV; (0/−1) unsettled at 2.97 eV. On O3 it costs 1.44 eV more in mid-gap, and has (+1/0) at 2.83 eV.", "With the Fermi level less than 0.32 eV above the valence-band top its energy is below zero, so it would form until it had pushed the Fermi level back.", "The remaining notes are on the crystal's structure and ground state.", "The crystal lies 24 meV per atom above another structure of this formula, in space group P2_1/c."]}, "run_times": {"this_property": ["Our DFT code, r²SCAN single point, 2 runs (8 atoms): 6 s (90 k-points) and 10 s (384 k-points) on 4 vCPUs (AMD EPYC).", "Our DFT code, r²SCAN single point with band energies, 4 runs (8 atoms): from 7 s (90 k-points, bands at 32 k-points) to 10 s (192 k-points, bands at 4 k-points) on 4 vCPUs (AMD EPYC), summing to 33 s.", "Our DFT code, HSE06 single point with band energies (8 atoms, 90 k-points, bands at 7 k-points): 35 s on 16 vCPUs (AMD EPYC).", "Our DFT code, r²SCAN DFPT Γ-point phonons, permittivity and Born charges with their ground state (8 atoms, 90 k-points, further k-points of its own for the field's response): 23 s on 4 vCPUs (Intel Xeon 6975P-C).", "pydefect, finite-size charge corrections, 51 runs: 2 to 4 s each on 4 vCPUs, summing to 2.0 min.", "Its runs, timed or not, include those on the perfect crystal, and any on an element, but not those behind its hull of competing phases."]}}